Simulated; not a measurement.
{"formula": "CuZrVS4", "space_group": "Imma", "property": "magnetic ground state among collinear orders", "method": {"name": "r²SCAN", "program": "dft", "known_error": "On metals of V to Ni other than oxides and halides in our tests, it told rightly whether a magnet has a net moment or is an antiferromagnet in 82 of 96, made strong magnets' net moments 14% too large on average, and gave moments to 13 of 22 that have no magnetic order. Its competing phases and elements may have used any of our builds. Put on one zero, their energies agreed within 0.13 meV per atom in nine of ten, but about one magnetic run in fifty ended in another state."}, "notes": ["The moments are spins alone, and a site's is that within a sphere whose radius is about 0.4 of its atom's shortest bond.", "A label such as S1 counts that element's sites, in the structure's order.", "The polarisation is averaged over about 0.1 eV.", "Moments that are too large can reverse the polarisation's sign, as they do in iron.", "Without a U, r²SCAN can turn an insulating sulfide or selenide with moments into a metal, as r²SCAN did GaV₄S₈ in our tests, though most such metals had no gap in HSE06 either.", "r²SCAN can give a metal moments that are too large, or that the real one lacks, and can choose the wrong order."], "caution": "Some of these results are doubtful; see the notes after them.", "values": {"magnetic_order": "ferromagnetic", "kind_of_order_is_decided_in_this_method": true, "net_moment_μB_per_formula_unit": 2.0, "magnetisation_T": 0.18, "site_moments_μB": {"Cu": -0.08, "Zr": 0.05, "V": 1.81, "S1": -0.05, "S2": -0.03}, "spin_polarisation_at_fermi_level_percent": 100, "list_of_orders": [{"order": "parallel spins", "energy_meV_per_magnetic_atom": 0}, {"order": "spins opposed in none of the V–V pairs at 3.63 Å, 1/4 at 6.18 Å and half at 7.29 Å", "energy_meV_per_magnetic_atom": 19.4}, {"order": "spins opposed in half of the V–V pairs at 3.63 Å, half at 6.18 Å and all at 7.29 Å", "energy_meV_per_magnetic_atom": 33}, {"order": "spins opposed in half of the V–V pairs at 3.63 Å, half at 6.18 Å and none at 7.29 Å", "energy_meV_per_magnetic_atom": 33}, {"order": "spins opposed in all of the V–V pairs at 3.63 Å, half at 6.18 Å and all at 7.29 Å", "energy_meV_per_magnetic_atom": 40}]}, "structure": {"cell": {"a": 7.256, "b": 7.287, "c": 9.975}, "sites": [["Cu", "4e", 0, 0.25, 0.633], ["Zr", "4a", 0, 0, 0], ["V", "4c", 0.25, 0.25, 0.25], ["S", "8h", 0, 0.0215, 0.2549], ["S", "8i", 0.2476, 0.25, 0.0042]], "relaxed_in": "r²SCAN", "starting_structure": "a calculated one from the Alexandria database"}, "ground_state": {"method": "r²SCAN", "program": "dft", "energy_above_hull_meV_per_atom": 8}, "notes_on_the_results": {"notes": ["By their coarse meshes of k-points, the list's energies can be several meV off.", "This is the lowest state found from 12 collinear starts. The list's distances and energies, per V, are from rougher runs with fewer k-points, on the structure relaxed from parallel spins. With the two compared states relaxed and with the full k-points, the best other state of short period (spins opposed in all of the pairs at 3.63 Å, half at 6.18 Å and all at 7.29 Å) lies 33 meV per V higher. An order that turns over less often, as with two layers up and two down, or unevenly, as with one spin in four, lies closer to parallel spins, at +18.9 meV per V with the full k-points, but isn't counted as the best other state. At least one more order whose period is longer than the shortest in its direction lies closer too, and isn't counted either. The list leaves out further states, from +34 up.", "The minority spin has a gap of 0.19 eV, with the Fermi level within 0.05 eV of its upper edge."]}}